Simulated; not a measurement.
{"subject": "A step of wet etching: the Si–O bond of Si(OSiH₃)(OH)₂–OSiH₃, attacked in water by water, helped by H₂PO₄⁻, with 3 further water molecules", "context": "The cluster is a free molecule that stands for one site of SiO₂, with no lattice to hold it. The etchant is met in phosphate buffers. Clusters and etchants are crossed systematically, so this needn't be a workable etch, and one step's rate isn't a film's etch rate.", "cluster_smiles": "O[Si:1](O)(O[SiH3])[O:2][SiH3]", "etchant_smiles": "[OH2:3].[O-]P(O)(O)=O", "numbered_atoms": "1 is the centre, 2 leaves it, and 3 or an atom like it attacks. Protons on N, O, S and halogens are free to move, so the names are of the starting forms.", "total_charge": -1, "method": {"search": "A learned potential (OrbMol-v2), with a correction for the solvent that we fitted to DFT, searched at random for the complexes, intermediates and saddles, with protons passing directly or by way of the other molecules. It kept only paths on which the named etchant breaks the named bond, though a water may bind the centre too, and which leave the cluster's other bonds whole. So an attack by another of the molecules, on another bond or on a capping group may be faster. Most of that search ran on a quicker network that we taught to copy the potential, which then refined the lowest. All structures are closed shells, so no path by way of radicals, or of the solid's own electrons and holes, was searched.", "structures_and_vibrations": "B3LYP-D4 in PySCF, in a C-PCM continuum of water with SMD's radii (but at least 2 Å for metals), then converged the lowest candidates, followed each saddle downhill to both its ends by relaxations in short steps, and gave the vibrations, by differences of its forces. Its basis is def2-SVP on H to F, and def2-TZVP on heavier atoms without the main groups' f functions, with diffuse functions on N, chalcogens and halogens. Every structure, vibration and energy here is from DFT or beyond. ", "energies": "Final energies are single points by PySCF, in the def2-TZVPD basis with density fitting, in SMD's continuum of water at 25 °C, with SMD18's radii for Br and I and at least 2 Å for each metal. Elements past Kr have def2's scalar-relativistic core potentials, and there is no other relativity, no spin–orbit coupling and no counterpoise correction. The second continuum is C-PCM, with 1.2 times the van der Waals radii (1.32 Å for H, and at least 2.4 Å for metals) and no surface tensions. The values in a vacuum are on the same structures. There most ions with two or more negative charges don't bind their last electrons, which only the basis holds in. CCSD(T) is a composite estimate of its basis limit in a vacuum, with ωB97M-V's solvation energy added: Hartree–Fock in quadruple zeta, MP2's correlation extrapolated from triple and quadruple zeta (both by PySCF), and Psi4's DLPNO-CCSD(T) less its local MP2 in triple zeta, with its normal cut-offs, but for a tight one on pairs and looser ones on triples. The bases are jun-cc-pV(n+d)Z for H, B to F and Al to Cl, cc-pwCVnZ for the d block, and aug-cc-pwCVnZ less its highest diffuse shell for the heavier p block, with core potentials from Cu on. The d block's outer cores and the heavier p block's d shells are correlated, and other cores are frozen. On 14 small reactions of ours, the local approximation was 0.014 eV (0.6% of their mean size) from canonical CCSD(T) on average, and at most 0.04 eV (3%), and bound every complex a little too weakly.", "charges_and_bond_orders": "Charges, Wiberg's bond orders (both in intrinsic atomic orbitals) and frontier levels are ωB97M-V's in SMD. Atoms are numbered by their lines in that point's own structure, and angles are in degrees.", "free_energies": "A free energy adds to each method's energy the zero-point and thermal terms of a rigid rotor and harmonic oscillator, with Grimme's free-rotor entropy for soft modes, at 1 mol/L. Each state is the lowest arrangement that was found for it, with no symmetry number or entropy of conformers, so values are for one bond. Changes of conformer and of hydrogen bonds, the moves of protons away from an intermediate's centre or within the reactants' and products' complexes, and a metal's uptake of water are all taken to be fast.", "barriers_and_rates": "The barrier is the largest rise in free energy along the path, from the separate reactants, their complex, or any intermediate that is reached before that rise's top. B3LYP-D4, with estimated thermal terms, judges which minima off the path are so reached. But where such a minimum seemed deep enough to raise the barrier, and its way in lay within about 30 kJ/mol of that top, ωB97M-V at 25 °C settles it for all methods. Every method's barrier is along the path that is lowest by ωB97M-V, which needn't be its own lowest. Rates are Eyring's, with no tunnelling or recrossing. The continuum is that of pure water at 25 °C at every temperature, which is a rough stand-in for a hot or concentrated bath, and its own entropy is counted in the energy. Bringing molecules together costs a gas's entropy here, so a barrier from the separate reactants probably grows too fast with temperature, by roughly 15 kJ/mol in 100 K, and these rates give no reliable activation energy."}, "known_errors": "These calculations missed their check against measurements, in every method. On 31 measured rates of molecules in water, ωB97M-V's barriers are 13 kJ/mol (17%) off on average, which is over a hundredfold in rate. It orders 49 of 53 clearly different pairs of molecules' rates rightly, but its differences are about as far off as the measured ones are large. Against 19 etch rates of Si, Ge and their compounds, each taken as one site's barrier, it's 27 kJ/mol (30%) off, and orders only 16 of 21 clear pairs rightly, so it doesn't predict selectivities. Its 22 activation energies are 30 kJ/mol (51%) too low on average. No molecule tested an oxidation, fluoride's attack on Si, or any bond of Si or Ge but Si–O, and nothing tested HfO₂, ZrO₂, a low-k film or any III–V compound but AlN. For Si–O bonds, ωB97M-V's barriers are 13 kJ/mol (19%) too high on average for four methylsiloxanes with H₃O⁺ and OH⁻, but 30 (30%) too low against six etch rates of silica. Water's own path also runs in such a bath, so a barrier above water's doesn't mean that this etchant slows the step. In our own tests, three new searches in place of the one, with an earlier and less thorough way of following them up, moved 102 barriers by 4 kJ/mol (6%) on average, 13 of them by over 10, and by at most 26. Converging and vibrating the structures again in a triple-zeta basis on every atom moved 21 smaller cases' barriers by 1.2 kJ/mol (1.4%) on average, and by at most 4. The forces leave out the grid's response. Adding it, on a finer grid, moved 34 structures' free energies by 0.3 kJ/mol on average (0.4% of a typical barrier), and by at most 3.", "separate_reactants": {"about": "The zero of every level is the cluster alone at 1 mol/L, and the etchant together with its waters at 1 mol/L, each in the continuum.", "cluster": {"centre": "Si2", "centre's_charge": 1.96, "centre's_neighbours": [{"atoms": "Si2–O6", "group": "O(Si), which leaves", "length_ang": 1.619, "bond_order": 0.73, "charge": -1.02, "hydrogen_bonds_accepted": 0}, {"atoms": "Si2–O1", "group": "OH", "length_ang": 1.633, "bond_order": 0.76, "charge": -0.91, "hydrogen_bonds_accepted": 0, "angle_from_the_leaving_atom": 105}, {"atoms": "Si2–O3", "group": "OH", "length_ang": 1.636, "bond_order": 0.75, "charge": -0.91, "hydrogen_bonds_accepted": 0, "angle_from_the_leaving_atom": 112}, {"atoms": "Si2–O4", "group": "O(Si)", "length_ang": 1.619, "bond_order": 0.72, "charge": -1.02, "hydrogen_bonds_accepted": 0, "angle_from_the_leaving_atom": 111}], "highest_filled_eV": -11.099, "lowest_empty_eV": 0.637, "imaginary_modes_counted_as_real_per_cm": ["16i"]}, "etchant_with_its_waters": {"molecules": "H₂PO₄⁻ + 4 H₂O", "highest_filled_eV": -10.223}}, "mechanism": "associative: the centre takes a new group, and the bond breaks afterwards", "lowest_path_found": [{"point": "the reactants' complex", "molecules": "Si₃H₈O₄ + H₂PO₄⁻ + 4 H₂O", "free_energy_at_25_C_kJ_per_mol": {"ωB97M-V": 11.1, "PBE0-D3(BJ)": 5.1, "r²SCAN-D4": 2.3, "LC-ωPBE-D3(BJ)": 10.0, "ωB97M-V in C-PCM": 9.6}, "energy_without_thermal_terms_by_ωB97M-V_kJ_per_mol": -54.9, "centre": "Si2", "centre's_charge": 1.94, "centre's_neighbours": [{"atoms": "Si2–O6", "group": "O(Si), which leaves", "length_ang": 1.624, "bond_order": 0.72, "charge": -1.02, "hydrogen_bonds_accepted": 0}, {"atoms": "Si2–O1", "group": "OH", "length_ang": 1.642, "bond_order": 0.73, "charge": -0.9, "hydrogen_bonds_accepted": 1, "angle_from_the_leaving_atom": 111}, {"atoms": "Si2–O3", "group": "OH", "length_ang": 1.628, "bond_order": 0.77, "charge": -0.93, "hydrogen_bonds_accepted": 1, "angle_from_the_leaving_atom": 107}, {"atoms": "Si2–O4", "group": "O(Si)", "length_ang": 1.619, "bond_order": 0.73, "charge": -1.01, "hydrogen_bonds_accepted": 0, "angle_from_the_leaving_atom": 108}]}, {"point": "saddle 1", "what": "Between the two ends of its descents, Si2–O16 forms.", "unstable_mode_per_cm": "111i", "that_mode_mostly_changes": ["Si2–O16"], "free_energy_at_25_C_kJ_per_mol": {"ωB97M-V": 57.4, "PBE0-D3(BJ)": 60.1, "r²SCAN-D4": 56.3, "LC-ωPBE-D3(BJ)": 60.2, "ωB97M-V in C-PCM": 58.8}, "energy_without_thermal_terms_by_ωB97M-V_kJ_per_mol": -12.2, "centre": "Si2", "centre's_charge": 1.9, "centre's_neighbours": [{"atoms": "Si2–O6", "group": "O(Si), which leaves", "length_ang": 1.656, "bond_order": 0.67, "charge": -1.0, "hydrogen_bonds_accepted": 1}, {"atoms": "Si2–O1", "group": "OH", "length_ang": 1.645, "bond_order": 0.75, "charge": -0.9, "hydrogen_bonds_accepted": 0, "angle_from_the_leaving_atom": 116}, {"atoms": "Si2–O3", "group": "OH", "length_ang": 1.632, "bond_order": 0.76, "charge": -0.89, "hydrogen_bonds_accepted": 1, "angle_from_the_leaving_atom": 115}, {"atoms": "Si2–O4", "group": "O(Si)", "length_ang": 1.665, "bond_order": 0.65, "charge": -1.02, "hydrogen_bonds_accepted": 0, "angle_from_the_leaving_atom": 100}, {"atoms": "Si2–O16", "group": "OH₂", "length_ang": 2.419, "bond_order": 0.17, "charge": -0.77, "hydrogen_bonds_accepted": 0, "angle_from_the_leaving_atom": 79}]}, {"point": "intermediate 1", "what": "an adduct", "molecules": "Si₃H₁₀O₅ + H₂PO₄⁻ + 3 H₂O", "free_energy_at_25_C_kJ_per_mol": {"ωB97M-V": 47.1, "PBE0-D3(BJ)": 47.3, "r²SCAN-D4": 43.3, "LC-ωPBE-D3(BJ)": 45.6, "ωB97M-V in C-PCM": 48.7}, "energy_without_thermal_terms_by_ωB97M-V_kJ_per_mol": -22.9, "centre": "Si2", "centre's_charge": 1.86, "centre's_neighbours": [{"atoms": "Si2–O6", "group": "O(Si), which leaves", "length_ang": 1.661, "bond_order": 0.68, "charge": -1.02, "hydrogen_bonds_accepted": 0}, {"atoms": "Si2–O1", "group": "OH", "length_ang": 1.685, "bond_order": 0.67, "charge": -0.87, "hydrogen_bonds_accepted": 1, "angle_from_the_leaving_atom": 121}, {"atoms": "Si2–O3", "group": "OH", "length_ang": 1.666, "bond_order": 0.71, "charge": -0.89, "hydrogen_bonds_accepted": 1, "angle_from_the_leaving_atom": 119}, {"atoms": "Si2–O4", "group": "O(Si)", "length_ang": 1.722, "bond_order": 0.58, "charge": -1.03, "hydrogen_bonds_accepted": 0, "angle_from_the_leaving_atom": 95}, {"atoms": "Si2–O16", "group": "OH₂", "length_ang": 1.924, "bond_order": 0.39, "charge": -0.71, "hydrogen_bonds_accepted": 0, "angle_from_the_leaving_atom": 84}], "imaginary_modes_counted_as_real_per_cm": ["14i"]}, {"point": "saddle 2", "what": "Between the two ends of its descents, H25 moves from O8 to O13.", "unstable_mode_per_cm": "571i", "that_mode_mostly_changes": ["O8–H25", "O13–H25"], "free_energy_at_25_C_kJ_per_mol": {"ωB97M-V": 55.7, "PBE0-D3(BJ)": 51.8, "r²SCAN-D4": 44.1, "LC-ωPBE-D3(BJ)": 52.7, "ωB97M-V in C-PCM": 47.7}, "energy_without_thermal_terms_by_ωB97M-V_kJ_per_mol": -9.7, "note": "By ωB97M-V, with the thermal terms, it lies under a neighbouring minimum, and so is no barrier from that side.", "centre": "Si2", "centre's_charge": 1.85, "centre's_neighbours": [{"atoms": "Si2–O6", "group": "O(Si), which leaves", "length_ang": 1.764, "bond_order": 0.54, "charge": -1.01, "hydrogen_bonds_accepted": 1}, {"atoms": "Si2–O1", "group": "OH", "length_ang": 1.688, "bond_order": 0.68, "charge": -0.89, "hydrogen_bonds_accepted": 1, "angle_from_the_leaving_atom": 91}, {"atoms": "Si2–O3", "group": "OH", "length_ang": 1.675, "bond_order": 0.69, "charge": -0.87, "hydrogen_bonds_accepted": 1, "angle_from_the_leaving_atom": 93}, {"atoms": "Si2–O4", "group": "O(Si)", "length_ang": 1.665, "bond_order": 0.66, "charge": -1.01, "hydrogen_bonds_accepted": 0, "angle_from_the_leaving_atom": 92}, {"atoms": "Si2–O8", "group": "OH", "length_ang": 1.837, "bond_order": 0.47, "charge": -0.79, "hydrogen_bonds_accepted": 1, "angle_from_the_leaving_atom": 177}], "other_changing_bonds": [{"atoms": "O8–H25", "length_ang": 1.252, "bond_order": 0.37}, {"atoms": "O13–H25", "length_ang": 1.165, "bond_order": 0.46}]}, {"point": "intermediate 2", "what": "an adduct", "molecules": "Si₃H₉O₅⁻ + H₃PO₄ + 3 H₂O", "free_energy_at_25_C_kJ_per_mol": {"ωB97M-V": 55.7, "PBE0-D3(BJ)": 51.6, "r²SCAN-D4": 45.7, "LC-ωPBE-D3(BJ)": 52.7, "ωB97M-V in C-PCM": 46.7}, "energy_without_thermal_terms_by_ωB97M-V_kJ_per_mol": -15.7, "centre": "Si2", "centre's_charge": 1.86, "centre's_neighbours": [{"atoms": "Si2–O6", "group": "O(Si), which leaves", "length_ang": 1.777, "bond_order": 0.53, "charge": -1.01, "hydrogen_bonds_accepted": 1}, {"atoms": "Si2–O1", "group": "OH", "length_ang": 1.689, "bond_order": 0.68, "charge": -0.88, "hydrogen_bonds_accepted": 1, "angle_from_the_leaving_atom": 90}, {"atoms": "Si2–O3", "group": "OH", "length_ang": 1.696, "bond_order": 0.65, "charge": -0.85, "hydrogen_bonds_accepted": 1, "angle_from_the_leaving_atom": 90}, {"atoms": "Si2–O4", "group": "O(Si)", "length_ang": 1.669, "bond_order": 0.66, "charge": -1.01, "hydrogen_bonds_accepted": 0, "angle_from_the_leaving_atom": 92}, {"atoms": "Si2–O8", "group": "OH", "length_ang": 1.784, "bond_order": 0.53, "charge": -0.84, "hydrogen_bonds_accepted": 1, "angle_from_the_leaving_atom": 174}]}, {"point": "saddle 3", "what": "Between the two ends of its descents, Si2–O6 breaks and H28 moves from O12 to O6.", "unstable_mode_per_cm": "557i", "that_mode_mostly_changes": ["O6–H28", "O12–H28"], "free_energy_at_25_C_kJ_per_mol": {"ωB97M-V": 61.5, "PBE0-D3(BJ)": 56.8, "r²SCAN-D4": 52.8, "LC-ωPBE-D3(BJ)": 56.2, "ωB97M-V in C-PCM": 54.0}, "energy_without_thermal_terms_by_ωB97M-V_kJ_per_mol": 5.5, "centre": "Si2", "centre's_charge": 1.86, "centre's_neighbours": [{"atoms": "Si2–O6", "group": "O(Si), which leaves", "length_ang": 1.869, "bond_order": 0.43, "charge": -0.92, "hydrogen_bonds_accepted": 1}, {"atoms": "Si2–O1", "group": "OH", "length_ang": 1.735, "bond_order": 0.61, "charge": -0.94, "hydrogen_bonds_accepted": 0, "angle_from_the_leaving_atom": 177}, {"atoms": "Si2–O3", "group": "OH", "length_ang": 1.672, "bond_order": 0.7, "charge": -0.9, "hydrogen_bonds_accepted": 1, "angle_from_the_leaving_atom": 89}, {"atoms": "Si2–O4", "group": "O(Si)", "length_ang": 1.668, "bond_order": 0.65, "charge": -1.01, "hydrogen_bonds_accepted": 0, "angle_from_the_leaving_atom": 86}, {"atoms": "Si2–O14", "group": "OH", "length_ang": 1.698, "bond_order": 0.65, "charge": -0.85, "hydrogen_bonds_accepted": 1, "angle_from_the_leaving_atom": 86}], "other_changing_bonds": [{"atoms": "O6–H28", "length_ang": 1.244, "bond_order": 0.37}, {"atoms": "O12–H28", "length_ang": 1.168, "bond_order": 0.46}]}, {"point": "the products' complex", "molecules": "Si₂H₆O₄ + H₂PO₄⁻ + SiH₄O + 3 H₂O", "free_energy_at_25_C_kJ_per_mol": {"ωB97M-V": 26.5, "PBE0-D3(BJ)": 18.0, "r²SCAN-D4": 17.2, "LC-ωPBE-D3(BJ)": 24.4, "ωB97M-V in C-PCM": 22.9}, "energy_without_thermal_terms_by_ωB97M-V_kJ_per_mol": -38.5, "centre": "Si2", "centre's_charge": 1.93, "centre's_neighbours": [{"atoms": "Si2–O6", "group": "OH(Si), which leaves", "length_ang": 3.603, "bond_order": 0, "charge": -0.91, "hydrogen_bonds_accepted": 1}, {"atoms": "Si2–O1", "group": "OH", "length_ang": 1.637, "bond_order": 0.74, "charge": -0.9, "hydrogen_bonds_accepted": 1}, {"atoms": "Si2–O3", "group": "OH", "length_ang": 1.643, "bond_order": 0.73, "charge": -0.91, "hydrogen_bonds_accepted": 1}, {"atoms": "Si2–O4", "group": "O(Si)", "length_ang": 1.623, "bond_order": 0.73, "charge": -1.01, "hydrogen_bonds_accepted": 0}, {"atoms": "Si2–O14", "group": "OH", "length_ang": 1.625, "bond_order": 0.78, "charge": -0.94, "hydrogen_bonds_accepted": 0}]}], "barrier": {"at_25_C_kJ_per_mol": {"ωB97M-V": 61.5, "PBE0-D3(BJ)": 60.1, "r²SCAN-D4": 56.3, "LC-ωPBE-D3(BJ)": 60.2, "ωB97M-V in C-PCM": 58.8}, "range_over_the_methods_kJ_per_mol": 5.2, "that_range_as_percent_of_ωB97M-V's_barrier": 8, "by_ωB97M-V_it_runs": "from the separate reactants to saddle 3", "its_parts_by_ωB97M-V_kJ_per_mol": {"energy_in_a_vacuum": -66.5, "the_continuum": 72.1, "zero_point_energy": -2.7, "thermal_enthalpy": -2.2, "minus_T_times_entropy": 60.9}, "the_same_rise_by_the_structures'_B3LYP-D4_kJ_per_mol": 59.3}, "rates": [{"celsius": 25, "barrier_by_ωB97M-V_kJ_per_mol": 61.5, "log10_of_the_rate_per_second_with_1_mol_per_L_of_etchant": {"ωB97M-V": 2.0, "PBE0-D3(BJ)": 2.3, "r²SCAN-D4": 2.9, "LC-ωPBE-D3(BJ)": 2.2, "ωB97M-V in C-PCM": 2.5}, "log10_of_the_dilute_rate_constant_from_the_separate_reactants_by_ωB97M-V_L_per_mol_s": 2.0}, {"celsius": 80, "barrier_by_ωB97M-V_kJ_per_mol": 72.9, "log10_of_the_rate_per_second_with_1_mol_per_L_of_etchant": {"ωB97M-V": 2.1, "PBE0-D3(BJ)": 2.3, "r²SCAN-D4": 2.9, "LC-ωPBE-D3(BJ)": 2.3, "ωB97M-V in C-PCM": 2.5}}, {"celsius": 160, "barrier_by_ωB97M-V_kJ_per_mol": 89.3, "log10_of_the_rate_per_second_with_1_mol_per_L_of_etchant": {"ωB97M-V": 2.2, "PBE0-D3(BJ)": 2.3, "r²SCAN-D4": 2.8, "LC-ωPBE-D3(BJ)": 2.3, "ωB97M-V in C-PCM": 2.5}}], "another_path": {"mechanism": "associative: the centre takes a new group, and the bond breaks afterwards", "points": ["the reactants' complex", "saddle 1", "intermediate 1", "saddle 2", "intermediate 2", {"point": "saddle 4", "what": "Between the two ends of its descents, H28 moves from O12 to O6.", "unstable_mode_per_cm": "613i", "that_mode_mostly_changes": ["O6–H28", "O12–H28"], "free_energy_at_25_C_kJ_per_mol": {"ωB97M-V": 62.0, "PBE0-D3(BJ)": 57.7, "r²SCAN-D4": 51.6, "LC-ωPBE-D3(BJ)": 57.9, "ωB97M-V in C-PCM": 55.4}, "energy_without_thermal_terms_by_ωB97M-V_kJ_per_mol": -3.0, "centre": "Si2", "centre's_charge": 1.86, "centre's_neighbours": [{"atoms": "Si2–O6", "group": "O(Si), which leaves", "length_ang": 1.871, "bond_order": 0.42, "charge": -0.91, "hydrogen_bonds_accepted": 1}, {"atoms": "Si2–O1", "group": "OH", "length_ang": 1.691, "bond_order": 0.66, "charge": -0.85, "hydrogen_bonds_accepted": 1, "angle_from_the_leaving_atom": 85}, {"atoms": "Si2–O3", "group": "OH", "length_ang": 1.669, "bond_order": 0.71, "charge": -0.89, "hydrogen_bonds_accepted": 1, "angle_from_the_leaving_atom": 90}, {"atoms": "Si2–O4", "group": "O(Si)", "length_ang": 1.666, "bond_order": 0.66, "charge": -1.01, "hydrogen_bonds_accepted": 0, "angle_from_the_leaving_atom": 86}, {"atoms": "Si2–O14", "group": "OH", "length_ang": 1.746, "bond_order": 0.59, "charge": -0.9, "hydrogen_bonds_accepted": 1, "angle_from_the_leaving_atom": 175}], "other_changing_bonds": [{"atoms": "O6–H28", "length_ang": 1.205, "bond_order": 0.41}, {"atoms": "O12–H28", "length_ang": 1.201, "bond_order": 0.42}]}, {"point": "intermediate 3", "what": "an adduct", "molecules": "Si₃H₁₀O₅ + H₂PO₄⁻ + 3 H₂O", "free_energy_at_25_C_kJ_per_mol": {"ωB97M-V": 59.6, "PBE0-D3(BJ)": 60.3, "r²SCAN-D4": 54.8, "LC-ωPBE-D3(BJ)": 59.6, "ωB97M-V in C-PCM": 55.0}, "energy_without_thermal_terms_by_ωB97M-V_kJ_per_mol": -10.6, "centre": "Si2", "centre's_charge": 1.87, "centre's_neighbours": [{"atoms": "Si2–O6", "group": "OH(Si), which leaves", "length_ang": 2.007, "bond_order": 0.32, "charge": -0.85, "hydrogen_bonds_accepted": 0}, {"atoms": "Si2–O1", "group": "OH", "length_ang": 1.663, "bond_order": 0.7, "charge": -0.89, "hydrogen_bonds_accepted": 1, "angle_from_the_leaving_atom": 88}, {"atoms": "Si2–O3", "group": "OH", "length_ang": 1.665, "bond_order": 0.71, "charge": -0.89, "hydrogen_bonds_accepted": 0, "angle_from_the_leaving_atom": 81}, {"atoms": "Si2–O4", "group": "O(Si)", "length_ang": 1.704, "bond_order": 0.61, "charge": -1.03, "hydrogen_bonds_accepted": 0, "angle_from_the_leaving_atom": 177}, {"atoms": "Si2–O14", "group": "OH", "length_ang": 1.671, "bond_order": 0.69, "charge": -0.88, "hydrogen_bonds_accepted": 1, "angle_from_the_leaving_atom": 84}], "imaginary_modes_counted_as_real_per_cm": ["14i"]}, {"point": "saddle 5", "what": "Between the two ends of its descents, Si2–O6 breaks.", "unstable_mode_per_cm": "85i", "that_mode_mostly_changes": ["Si2–O6"], "free_energy_at_25_C_kJ_per_mol": {"ωB97M-V": 61.5, "PBE0-D3(BJ)": 63.5, "r²SCAN-D4": 57.7, "LC-ωPBE-D3(BJ)": 63.7, "ωB97M-V in C-PCM": 57.5}, "energy_without_thermal_terms_by_ωB97M-V_kJ_per_mol": -8.8, "centre": "Si2", "centre's_charge": 1.88, "centre's_neighbours": [{"atoms": "Si2–O6", "group": "OH(Si), which leaves", "length_ang": 2.195, "bond_order": 0.23, "charge": -0.86, "hydrogen_bonds_accepted": 0}, {"atoms": "Si2–O1", "group": "OH", "length_ang": 1.65, "bond_order": 0.73, "charge": -0.89, "hydrogen_bonds_accepted": 1, "angle_from_the_leaving_atom": 85}, {"atoms": "Si2–O3", "group": "OH", "length_ang": 1.655, "bond_order": 0.72, "charge": -0.89, "hydrogen_bonds_accepted": 0, "angle_from_the_leaving_atom": 78}, {"atoms": "Si2–O4", "group": "O(Si)", "length_ang": 1.682, "bond_order": 0.64, "charge": -1.03, "hydrogen_bonds_accepted": 0, "angle_from_the_leaving_atom": 177}, {"atoms": "Si2–O14", "group": "OH", "length_ang": 1.661, "bond_order": 0.7, "charge": -0.88, "hydrogen_bonds_accepted": 1, "angle_from_the_leaving_atom": 82}]}, "the products' complex"], "barrier_at_25_C_kJ_per_mol": {"ωB97M-V": 62.0, "PBE0-D3(BJ)": 63.5, "r²SCAN-D4": 57.7, "LC-ωPBE-D3(BJ)": 63.7, "ωB97M-V in C-PCM": 58.8}}, "net_reaction": {"about": "That bond's reaction with the neutral reagent, between separate molecules in the continuum with no explicit water, each at 1 mol/L but for water, which is pure. Against eight measured equilibria, ωB97M-V's net reactions are 28 kJ/mol (109%) too favourable for the four in which HF replaces a borate's OH, and 6 (47%) off on average for the rest.", "smiles": "O + O[Si](O)(O[SiH3])O[SiH3] >> O[SiH3] + O[Si](O)(O)O[SiH3]", "free_energy_at_25_C_kJ_per_mol": {"ωB97M-V": 6.2, "PBE0-D3(BJ)": 7.0, "r²SCAN-D4": 5.2, "LC-ωPBE-D3(BJ)": 8.9, "CCSD(T)": 8.4, "ωB97M-V in C-PCM": 6.6}, "energy_without_thermal_terms_by_ωB97M-V_kJ_per_mol": 19.2}, "starts_in_the_search": 10507, "series": ["Si–OSiH₃, with OH or OSiH₃ on the centre, in which what changes is the number of OSiH₃ groups on the centre", "Si(OSiH₃)–OSiH₃, with OH or F on the centre, in which what changes is the number of F groups on the centre", "Si(OSiH₃)(OH)₂–OSiH₃ with each etchant"], "structures_ang": {"the separate cluster": ["O -2.441 0.734 0.450", "Si -0.810 0.674 0.385", "O -0.113 2.071 0.872", "O -0.294 0.429 -1.129", "Si 0.935 0.482 -2.228", "O -0.396 -0.566 1.340", "Si 0.429 -1.984 1.510", "H -2.897 1.464 0.005", "H -0.295 2.407 1.763", "H 0.892 1.777 -2.947", "H 2.237 0.339 -1.533", "H 0.745 -0.633 -3.183", "H 1.373 -1.848 2.644", "H 1.174 -2.278 0.263", "H -0.540 -3.069 1.789"], "the reactants' complex": ["O -1.020 0.942 -0.957", "Si 0.346 1.560 -0.288", "O 0.988 0.521 0.788", "O 1.362 1.896 -1.502", "Si 1.704 2.169 -3.087", "O 0.042 2.948 0.498", "Si -0.438 3.698 1.883", "O -0.991 -0.169 2.887", "O 0.538 -1.995 0.208", "P -0.905 -2.460 0.261", "O -1.204 -3.584 1.207", "O -1.834 -1.183 0.601", "O -1.420 -2.855 -1.186", "O -0.627 -2.755 3.762", "O -0.672 -1.051 -2.969", "O 1.864 -1.711 -2.146", "H -1.483 0.251 -0.428", "H 0.281 -3.023 3.971", "H 2.243 3.542 -3.231", "H 2.719 1.186 -3.531", "H 0.476 2.027 -3.905", "H -0.147 5.142 1.742", "H -1.893 3.497 2.086", "H 0.304 3.145 3.041", "H -0.159 0.153 2.493", "H -0.763 -1.033 3.312", "H 0.884 -0.458 0.583", "H -1.613 -0.782 1.502", "H -0.810 -3.141 2.868", "H -1.175 -2.189 -1.906", "H 0.296 -1.207 -2.846", "H -0.844 -0.247 -2.436", "H 2.508 -0.998 -2.023", "H 1.444 -1.836 -1.257"], "saddle 1": ["O -0.957 2.733 -0.259", "Si 0.063 1.471 0.013", "O -0.304 0.383 1.173", "O 1.353 2.251 0.720", "Si 2.411 2.140 1.968", "O 0.805 0.829 -1.322", "Si 2.228 1.299 -2.054", "O -2.296 -1.404 1.327", "O -1.647 -2.242 -1.085", "P -0.386 -2.902 -1.602", "O -0.533 -4.003 -2.599", "O 0.538 -1.763 -2.266", "O 0.471 -3.473 -0.380", "O -4.023 0.628 0.610", "O 1.394 -1.777 1.425", "O -1.815 0.486 -1.151", "H -0.636 3.571 0.108", "H -3.545 -0.120 1.034", "H 3.393 3.242 1.833", "H 1.704 2.270 3.267", "H 3.125 0.840 1.937", "H 3.389 0.937 -1.210", "H 2.295 0.567 -3.338", "H 2.215 2.759 -2.299", "H -2.179 -2.039 2.048", "H -2.061 -1.878 0.480", "H -1.105 -0.204 1.177", "H 0.498 -0.879 -1.832", "H -3.934 1.365 1.233", "H 0.794 -2.797 0.290", "H 2.290 -1.483 1.199", "H 0.843 -0.962 1.384", "H -2.631 0.654 -0.631", "H -1.758 -0.499 -1.199"], "intermediate 1": ["O 0.058 0.297 -1.936", "Si 0.010 0.951 -0.384", "O 0.631 0.052 0.872", "O 1.462 1.848 -0.614", "Si 2.873 2.081 0.169", "O -0.921 2.286 -0.048", "Si -0.596 3.900 -0.027", "O -0.607 -2.077 2.027", "O -1.504 -2.583 -0.461", "P -0.785 -3.269 -1.612", "O -1.442 -4.456 -2.232", "O -0.538 -2.177 -2.759", "O 0.668 -3.725 -1.128", "O 2.300 -1.899 -0.129", "O -3.067 0.586 1.917", "O -1.657 -0.003 -0.273", "H 0.866 0.551 -2.406", "H 1.782 -1.167 0.282", "H 3.558 3.245 -0.450", "H 2.674 2.372 1.613", "H 3.769 0.900 0.056", "H -1.850 4.580 0.376", "H 0.463 4.237 0.956", "H -0.192 4.390 -1.367", "H -1.395 -1.912 2.566", "H -0.955 -2.401 1.157", "H 0.072 -0.623 1.332", "H -0.325 -1.258 -2.431", "H 2.847 -2.256 0.587", "H 1.246 -3.010 -0.722", "H -2.906 -0.070 2.614", "H -2.728 1.419 2.283", "H -2.192 0.203 0.543", "H -1.623 -1.010 -0.371"], "saddle 2": ["O 1.821 0.726 -0.560", "Si 0.743 0.270 0.655", "O -0.881 -0.013 0.354", "O 1.273 0.260 2.234", "Si 0.940 1.003 3.659", "O 1.165 -1.429 0.433", "Si 1.520 -2.568 1.557", "O 0.268 2.039 0.782", "O -3.280 3.549 -1.901", "P -2.232 2.540 -1.600", "O -2.777 1.500 -0.531", "O -1.900 1.724 -2.920", "O -0.898 3.099 -1.051", "O -1.827 -2.463 -0.421", "O 0.355 0.421 -2.977", "O 0.377 -2.218 -2.054", "H 2.398 -0.005 -0.826", "H -1.153 -0.938 0.137", "H 1.486 2.384 3.682", "H -0.523 1.059 3.901", "H 1.583 0.213 4.735", "H 2.842 -2.342 2.194", "H 0.488 -2.649 2.623", "H 1.564 -3.876 0.854", "H -0.347 2.573 -0.169", "H 1.022 2.623 0.953", "H -2.054 0.896 -0.153", "H -1.036 1.192 -2.908", "H -2.680 -2.304 -0.852", "H -1.179 -2.554 -1.155", "H 0.897 0.738 -2.224", "H 0.291 -0.547 -2.806", "H 0.932 -2.902 -2.460", "H 0.801 -2.000 -1.185"], "intermediate 2": ["O 1.860 0.220 -0.077", "Si 0.511 -0.180 0.858", "O -1.053 -0.418 0.247", "O 0.744 -0.307 2.505", "Si 0.304 0.483 3.872", "O 0.849 -1.909 0.627", "Si 1.167 -3.070 1.738", "O 0.081 1.550 0.929", "O -3.329 3.353 -1.722", "P -2.371 2.242 -1.523", "O -2.895 1.233 -0.428", "O -2.178 1.451 -2.870", "O -0.944 2.699 -1.049", "O 1.557 1.847 -2.260", "O -0.156 -0.078 -3.262", "O 0.394 -2.483 -2.005", "H 2.384 -0.554 -0.329", "H -1.244 -1.339 0.019", "H -1.166 0.685 3.925", "H 0.720 -0.353 5.024", "H 0.974 1.805 3.972", "H 2.429 -2.818 2.480", "H 0.065 -3.235 2.722", "H 1.316 -4.351 0.999", "H -0.529 2.215 -0.209", "H 0.820 2.119 1.187", "H -2.201 0.547 -0.134", "H -1.394 0.793 -2.948", "H 0.767 2.363 -2.015", "H 1.743 1.318 -1.447", "H -0.004 -0.922 -2.770", "H 0.567 0.532 -2.979", "H -0.367 -3.082 -2.035", "H 0.578 -2.353 -1.042"], "saddle 3": ["O -1.860 -2.239 -1.020", "Si -0.498 -1.302 -0.495", "O -1.362 -0.530 0.711", "O 0.413 -2.669 -0.206", "Si 0.166 -4.293 -0.218", "O 1.029 -0.352 0.013", "Si 2.464 -1.043 0.486", "O 0.179 3.043 2.304", "O 1.600 3.943 -1.747", "P 0.714 2.790 -1.453", "O 0.832 1.707 -2.601", "O 0.990 2.057 -0.112", "O -0.791 3.280 -1.404", "O -0.338 -0.509 -1.988", "O -0.289 0.441 3.010", "O -2.537 1.781 -0.168", "H -2.711 -1.784 -0.957", "H -0.863 -0.156 1.480", "H -0.165 -4.786 -1.578", "H 1.438 -4.919 0.219", "H -0.909 -4.691 0.724", "H 3.091 -1.848 -0.587", "H 3.359 0.105 0.785", "H 2.323 -1.849 1.719", "H -0.665 3.505 2.180", "H 0.462 2.783 1.395", "H 0.376 0.824 -2.391", "H 0.997 0.890 -0.058", "H -1.033 -0.759 -2.615", "H 0.563 0.062 3.274", "H -2.156 0.923 0.147", "H -0.103 1.399 2.841", "H -1.448 2.663 -0.940", "H -3.269 1.535 -0.753"], "the products' complex": ["O 0.966 -0.686 -1.964", "Si 0.743 -1.127 -0.404", "O -0.833 -0.842 -0.038", "O 1.100 -2.697 -0.196", "Si 0.734 -4.158 0.466", "O -1.129 -0.054 2.481", "Si -0.142 -0.735 3.626", "O -0.842 2.439 1.761", "O 2.025 4.179 -1.446", "P 1.276 2.900 -1.281", "O 1.898 1.837 -2.310", "O 1.236 2.266 0.098", "O -0.225 3.152 -1.774", "O 1.758 -0.274 0.536", "O -1.956 1.129 -1.561", "O -1.080 -0.463 -3.633", "H 0.203 -0.712 -2.613", "H -1.027 -0.613 0.912", "H 0.896 -5.197 -0.577", "H 1.662 -4.432 1.588", "H -0.662 -4.157 0.963", "H 1.021 0.145 3.899", "H -0.895 -0.957 4.886", "H 0.317 -2.044 3.103", "H -0.065 2.428 1.135", "H -0.590 3.047 2.472", "H 1.567 0.906 -2.201", "H -1.029 0.931 2.276", "H 1.651 0.717 0.433", "H -1.643 0.439 -0.925", "H -1.635 -1.249 -3.750", "H -2.854 1.367 -1.286", "H -0.859 2.389 -1.648", "H -1.589 0.127 -3.031"], "saddle 4": ["O 0.169 -0.553 -1.461", "Si -0.156 -0.990 0.139", "O -1.000 0.013 1.173", "O 0.595 -2.334 0.775", "Si 0.414 -3.967 0.713", "O 1.419 -0.067 0.549", "Si 2.816 -0.756 1.137", "O 0.162 2.098 2.580", "O 1.968 4.008 -1.698", "P 1.089 2.886 -1.279", "O 1.216 1.687 -2.313", "O 1.381 2.299 0.123", "O -0.415 3.376 -1.305", "O -1.606 -1.812 -0.379", "O -3.170 -0.247 -2.017", "O -2.320 1.857 -0.420", "H -0.496 -0.854 -2.098", "H -0.500 0.654 1.729", "H 1.560 -4.560 1.441", "H -0.849 -4.390 1.366", "H 0.422 -4.450 -0.690", "H 3.349 -1.792 0.224", "H 3.792 0.361 1.208", "H 2.633 -1.311 2.496", "H 0.569 2.433 1.752", "H -0.552 2.720 2.782", "H 0.818 0.814 -2.002", "H 1.421 1.114 0.310", "H -2.182 -2.096 0.345", "H -2.692 -0.883 -1.427", "H -2.699 1.238 -1.088", "H -4.108 -0.476 -1.933", "H -1.133 2.734 -0.969", "H -1.915 1.245 0.238"], "intermediate 3": ["O -0.491 -1.173 0.693", "Si 1.091 -0.675 0.578", "O 2.125 -0.763 1.880", "O 1.636 -2.097 -0.188", "Si 1.062 -3.595 -0.487", "O 0.557 1.006 1.536", "Si 1.130 1.561 3.012", "O 0.937 -0.785 -3.137", "O -1.652 4.173 -1.294", "P -1.221 2.777 -0.999", "O 0.289 2.589 -1.484", "O -1.301 2.311 0.451", "O -2.103 1.800 -1.905", "O 1.444 0.357 -0.688", "O -1.530 -0.808 -1.826", "O -2.610 0.260 1.612", "H -1.171 -0.632 1.165", "H 2.696 -1.544 1.876", "H -0.094 -3.577 -1.418", "H 2.150 -4.390 -1.110", "H 0.639 -4.281 0.764", "H 2.570 1.880 2.938", "H 0.366 2.805 3.272", "H 0.854 0.587 4.088", "H 0.941 -0.090 -3.812", "H 0.002 -0.839 -2.834", "H 0.734 1.755 -1.142", "H -0.183 1.566 1.079", "H 1.472 -0.103 -1.562", "H -1.240 -1.058 -0.915", "H -2.663 0.473 2.556", "H -2.263 -1.402 -2.048", "H -1.895 0.823 -1.832", "H -2.281 1.088 1.181"], "saddle 5": ["O -0.550 -1.248 0.702", "Si 1.039 -0.812 0.618", "O 1.991 -0.844 1.971", "O 1.605 -2.202 -0.141", "Si 1.061 -3.682 -0.570", "O 0.400 0.997 1.685", "Si 1.273 1.759 2.881", "O 0.995 -0.708 -3.048", "O -1.619 4.181 -1.256", "P -1.230 2.779 -0.932", "O 0.323 2.597 -1.268", "O -1.458 2.296 0.492", "O -2.015 1.820 -1.943", "O 1.426 0.299 -0.555", "O -1.525 -0.808 -1.854", "O -2.707 0.151 1.523", "H -1.243 -0.698 1.149", "H 2.634 -1.569 1.979", "H -0.054 -3.595 -1.547", "H 2.185 -4.420 -1.196", "H 0.589 -4.447 0.613", "H 2.676 1.981 2.464", "H 0.623 3.075 3.103", "H 1.229 0.981 4.138", "H 1.024 0.011 -3.697", "H 0.046 -0.789 -2.801", "H 0.728 1.741 -0.937", "H -0.321 1.538 1.214", "H 1.456 -0.097 -1.463", "H -1.277 -1.089 -0.941", "H -2.816 0.340 2.467", "H -2.261 -1.379 -2.121", "H -1.838 0.840 -1.854", "H -2.390 1.001 1.126"]}, "run_times": ["search by a learned potential (OrbMol-v2) plus a model of solvation (34 atoms): 688 s on 32 vCPUs (Intel Xeon).", "convergence of saddles, with the descents to their ends, by B3LYP-D4 in C-PCM water, in PySCF, 5 runs (34 atoms): 964 to 1,461 s each on 16 vCPUs (AMD EPYC).", "relaxation of the lowest candidates by B3LYP-D4 in C-PCM water, in PySCF, 7 runs (34 atoms): 60 to 1,351 s each on 16 vCPUs (AMD EPYC, Intel Xeon).", "vibrations by B3LYP-D4 in C-PCM water, in PySCF, 10 runs (34 atoms): 1,109 to 2,199 s each on 32 vCPUs (AMD EPYC, Intel Xeon).", "search by a learned potential (OrbMol-v2) plus a model of solvation, 3 runs (12 to 19 atoms): 74 to 856 s each on 16 vCPUs (AMD EPYC).", "relaxation of the lowest candidates by B3LYP-D4 in C-PCM water, in PySCF, 4 runs (3 to 15 atoms): 17 to 315 s each on 4 vCPUs (AMD EPYC, Intel Xeon).", "vibrations by B3LYP-D4 in C-PCM water, in PySCF, 2 runs (15 to 19 atoms): 145 to 264 s each on 16 vCPUs (AMD EPYC).", "relaxation of the lowest candidates by B3LYP-D4 in C-PCM water, in PySCF (19 atoms): 188 s on 8 vCPUs (AMD EPYC).", "search by a learned potential (OrbMol-v2) plus a model of solvation, 2 runs (3 to 6 atoms): 10 to 18 s each on 4 vCPUs (AMD EPYC).", "vibrations by B3LYP-D4 in C-PCM water, in PySCF, 3 runs (3 to 12 atoms): 7 to 177 s each on 4 vCPUs (AMD EPYC).", "def2-TZVPD single points in PySCF, in four functionals in SMD water, and in ωB97M-V also in C-PCM and a vacuum, 10 runs (34 atoms): 960 to 1,517 s each on 8 vCPUs (AMD EPYC, Intel Xeon).", "def2-TZVPD single points in PySCF, in four functionals in SMD water, and in ωB97M-V also in C-PCM and a vacuum, 5 runs (3 to 19 atoms): 18 to 377 s each on 4 vCPUs (AMD EPYC)."]}